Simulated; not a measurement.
{"formula": "Ba2Ag12In7", "space_group": "P-6", "property": "Bader charges", "method": {"name": "r²SCAN, with Bader's analysis of the density", "program": "our DFT code", "known_error": "In our tests on over 100 crystals, our DFT code's and VASP's mean charges of an element differed by 0.01 e in the median, and by about 0.3 e at most, in perchlorates, where our DFT code's match a calculation with all the electrons."}, "notes": ["Sites are numbered by element in the order of the structure's list, and are given only where an element's atoms differ by 0.05 e or more.", "A Bader charge is not an oxidation state: in a salt it's usually smaller, and in an alloy it also counts how the atoms share the space.", "Our own script averages the atoms' charges, and gives any maximum of the density on a bond between two like atoms of a non-metal or metalloid to those atoms.", "Electrons between the atoms, as in an electride, count as an atom's unless the density has a maximum there."], "values": {"mean_charges_e": {"Ba": 1.29, "Ag": -0.32, "In": 0.18}, "charges_of_unlike_sites_e": {"Ag1": -0.43, "Ag2": -0.26, "Ag3": -0.29, "Ag4": -0.31, "In1": 0.33, "In2": 0.14, "In3": 0.18}, "mean_basin_volumes_Å3": {"Ba": 27.6, "Ag": 21.4, "In": 22.8}}, "structure": {"cell": {"a": 10.858, "c": 4.62}, "sites": [["Ba", "1a", 0, 0, 0], ["Ba", "1d", "1/3", "2/3", 0.5], ["Ag", "3j", 0.1822, 0.371, 0], ["Ag", "3j", 0.3658, 0.2023, 0], ["Ag", "3k", 0.0134, 0.748, 0.5], ["Ag", "3k", 0.5579, 0.4053, 0.5], ["In", "1e", "2/3", "1/3", 0], ["In", "3j", 0.0265, 0.515, 0], ["In", "3k", 0.2858, 0.0115, 0.5]], "relaxed_in": "r²SCAN", "starting_structure": "a calculated one from the Alexandria database"}, "ground_state": {"method": "r²SCAN", "program": "our DFT code", "energy_above_hull_meV_per_atom": 46, "magnetic_order": "none"}, "run_times": {"this_property": ["Our DFT code, r²SCAN single point with Bader charges (21 atoms, 275 k-points): 52 s on 16 vCPUs (Intel Xeon)."]}}